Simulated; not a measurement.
{"formula": "Mn2ZrGe4O12", "space_group": "P4/nbm", "property": "phonon spectrum", "method": {"name": "harmonic phonons by finite displacements in r²SCAN+U", "program": "The DFT code for the forces and phonopy 4.13 for the interpolation, with our own scripts for the force constants and sums", "known_error": "In our tests of r²SCAN on magnetic insulators, mostly with a U, the highest optical frequency at Γ, without any longitudinal shift, was typically 1% from the measured one and at worst 35% (17 crystals), and the entropy, which lacks the spins' part, up to 22% too low (4)."}, "notes": ["The force constants are from frozen waves at 6 distinct wavevectors, on a superlattice that is at least 9 Å across.", "The LO–TO splitting is from Born charges and ε∞ found by perturbation theory with PBEsol+U, on the crystal as relaxed in PBEsol+U, with a U of 3.9 eV on Mn, so the longitudinal modes and the highest frequency are less sure than the rest.", "The optical frequencies at Γ are without the shift of the longitudinal modes.", "On a superlattice under 10 Å across the displacements may be off by 5% or more, since it has few of the long waves on which they rest.", "The sums over the modes are given whether or not the crystal survives to each temperature, and leave out anharmonicity, thermal expansion and the spins' part.", "An instability between the calculated wavevectors could be missed, as could a weak one to a uniform strain.", "The Debye temperature is that of a Debye spectrum with the same mean frequency, and can lie far from the usual one, which rests on the sound waves.", "The dispersion's lines are in the reciprocal axes of the conventional cell, and run from Γ up to the wave that doubles the primitive cell. A point with * is interpolated, which is least sure for the lowest branches, and can make a real mode imaginary. At ζ = 0 the longitudinal modes have their shift for that direction. On a superlattice under 10 Å across, a low mode with * can be off by half or more, as one was in our test of HfVGe. Only the lowest and the highest modes are listed, and … stands for the rest.", "The remaining notes are on the crystal's structure and ground state.", "In our tests on oxides of divalent Mn or Ni, the gap in r²SCAN with a U was mostly too narrow, by up to 1.8 eV.", "r²SCAN+U can choose the wrong magnetic order, or give one to a crystal that really has none."], "structure": {"origin_choice": 2, "cell": {"a": 9.684, "c": 4.866}, "sites": [["Mn", "4e", 0, 0, 0], ["Zr", "2a", 0.25, 0.25, 0], ["Ge", "8l", 0.5165, 0.25, 0.5], ["O", "8m", 0.1264, 0.8736, 0.3361], ["O", "16n", 0.073, 0.1683, 0.2374]], "relaxed_in": "r²SCAN+U (U = 1.7 eV on Mn)", "starting_structure": "a calculated one from the Open Quantum Materials Database"}, "values": {"has_imaginary_modes": false, "highest_frequency_cm-1": 884, "optical_frequencies_at_gamma_cm-1": [86, 95, 95, 97, 105, 106, 106, 107, 129, 129, 140, 140, 147, 148, 150, 158, 158, 158, 176, 179, 179, 179, 188, 191, 195, 208, 208, 209, 209, 211, 221, 221, 226, 237, 243, 245, 245, 247, 261, 261, 261, 261, 274, 279, 282, 294, 294, 306, 307, 310, 312, 312, 312, 314, 314, 323, 338, 338, 342, 342, 366, 388, 391, 401, 410, 410, 410, 428, 431, 432, 432, 451, 451, 453, 487, 499, 499, 501, 506, 511, 511, 528, 528, 535, 540, 544, 551, 725, 738, 741, 741, 743, 743, 744, 752, 758, 790, 790, 796, 796, 806, 813, 817, 823, 826, 828, 828, 832, 839, 839, 848], "highest_longitudinal_frequency_at_gamma_cm-1": 851, "frequencies_at_zone_boundary_cm-1": {"X": [57, 57, 65, 65, 93, 93, 95, 95, 109, 109, 117, 117, 132, 132, 146, 146, 148, 148, 162, 162, 169, 169, 170, 170, 178, 178, 192, 192, 205, 205, 206, 206, 216, 216, 225, 225, 228, 228, 256, 256, 260, 260, 265, 265, 274, 274, 285, 285, 293, 293, 295, 295, 313, 313, 318, 318, 326, 326, 331, 331, 338, 338, 361, 361, 402, 402, 406, 406, 410, 410, 414, 414, 447, 447, 450, 450, 497, 497, 499, 499, 502, 502, 514, 514, 532, 532, 540, 540, 548, 548, 732, 732, 741, 741, 742, 742, 755, 755, 791, 791, 793, 793, 810, 810, 818, 818, 825, 825, 832, 832, 833, 833, 853, 853], "M": [68, 68, 74, 74, 83, 83, 92, 92, 116, 116, 118, 118, 124, 124, 127, 127, 157, 157, 174, 174, 178, 178, 182, 182, 184, 184, 185, 185, 189, 189, 190, 190, 220, 220, 224, 224, 225, 225, 256, 256, 258, 258, 270, 270, 280, 280, 289, 289, 298, 298, 299, 299, 301, 301, 307, 307, 311, 311, 332, 332, 340, 340, 374, 374, 397, 397, 404, 404, 415, 415, 434, 434, 442, 442, 453, 453, 470, 470, 501, 501, 511, 511, 511, 511, 518, 518, 549, 549, 554, 554, 736, 736, 736, 736, 741, 741, 753, 753, 790, 790, 796, 796, 815, 815, 819, 819, 823, 823, 826, 826, 834, 834, 856, 856], "Z": [69, 81, 81, 100, 104, 110, 110, 117, 117, 126, 136, 141, 141, 146, 146, 148, 150, 154, 157, 157, 157, 157, 158, 160, 180, 180, 193, 199, 202, 209, 210, 210, 214, 214, 217, 217, 238, 238, 239, 240, 252, 261, 261, 272, 278, 278, 279, 279, 284, 287, 291, 293, 293, 294, 306, 313, 333, 333, 334, 337, 337, 347, 347, 353, 364, 366, 401, 401, 405, 421, 435, 441, 441, 456, 456, 458, 475, 475, 487, 488, 493, 497, 505, 511, 511, 521, 537, 537, 550, 584, 710, 733, 733, 747, 748, 748, 755, 759, 768, 774, 786, 786, 786, 786, 791, 833, 833, 834, 834, 834, 834, 835, 854, 884], "R": [75, 75, 94, 94, 109, 109, 110, 110, 131, 131, 133, 133, 138, 138, 145, 145, 151, 151, 156, 156, 164, 164, 168, 168, 185, 185, 191, 191, 201, 201, 205, 205, 214, 214, 220, 220, 230, 230, 234, 234, 258, 258, 263, 263, 264, 264, 278, 278, 282, 282, 307, 307, 309, 309, 313, 313, 333, 333, 335, 335, 337, 337, 346, 346, 383, 383, 395, 395, 415, 415, 426, 426, 450, 450, 459, 459, 481, 481, 484, 484, 491, 491, 506, 506, 521, 521, 532, 532, 573, 573, 724, 724, 739, 739, 745, 745, 755, 755, 770, 770, 780, 780, 787, 787, 821, 821, 832, 832, 834, 834, 836, 836, 870, 870], "A": [77, 77, 87, 87, 106, 106, 112, 112, 130, 130, 132, 132, 137, 137, 143, 143, 158, 158, 159, 159, 165, 165, 170, 170, 184, 184, 193, 193, 198, 198, 205, 205, 218, 218, 219, 219, 237, 237, 238, 238, 246, 246, 247, 247, 270, 270, 271, 271, 280, 280, 304, 304, 306, 306, 321, 321, 325, 325, 341, 341, 344, 344, 362, 362, 386, 386, 386, 386, 401, 401, 442, 442, 444, 444, 458, 458, 481, 481, 486, 486, 488, 488, 509, 509, 510, 510, 538, 538, 575, 575, 723, 723, 729, 729, 761, 761, 762, 762, 765, 765, 773, 773, 783, 783, 829, 829, 829, 829, 834, 834, 834, 834, 869, 869]}, "dispersion_cm-1": {"(ζ, 0, 0)": {"ζ = 0": [0, 0, 0, 86, 95, 95, 97, 105, 106, 106, 107, 129, 133, 140, 141, 147, 148, 150, "…", 828, 832, 839, 839, 848, 851], "ζ = 1/4*": [31, 32, 57, 82, 84, 95, 96, 98, 98, 113, 114, 123, 136, 139, 140, "…", 831, 837, 837, 851, 852], "ζ = 1/2": [57, 57, 65, 65, 93, 93, 95, 95, 109, 109, 117, 117, 132, 132, 146, 146, 149, 149, 162, 162, 169, 169, 170, 170, 178, 178, 192, 192, 205, 205, "…", 818, 818, 825, 825, 832, 832, 833, 833, 853, 853]}, "(ζ, ζ, 0)": {"ζ = 0": [0, 0, 0, 86, 95, 95, 97, 105, 106, 106, 107, 129, 133, 140, 141, 147, 148, 150, "…", 828, 832, 839, 839, 848, 851], "ζ = 1/4*": [39, 44, 80, 82, 84, 87, 95, 95, 97, 114, 116, 122, 129, 133, 134, 143, "…", 832, 834, 836, 853, 853], "ζ = 1/2": [68, 68, 74, 74, 83, 83, 92, 92, 116, 116, 118, 118, 124, 124, 127, 127, 157, 157, 174, 174, 178, 178, 182, 182, 184, 184, 185, 185, 189, 189, "…", 819, 819, 823, 823, 826, 826, 834, 834, 856, 856]}, "(0, 0, ζ)": {"ζ = 0": [0, 0, 0, 91, 95, 95, 97, 105, 106, 106, 107, 129, 129, 140, 141, 147, 148, 158, 158, 158, 162, "…", 828, 828, 832, 839, 839, 848, 850], "ζ = 1/4*": [61, 61, 84, 90, 90, 97, 108, 115, 117, 117, 122, 135, 135, 142, 144, 148, 152, 160, 161, 161, "…", 834, 834, 837, 837, 845, 873], "ζ = 1/2": [69, 81, 81, 100, 104, 110, 110, 117, 117, 126, 136, 141, 141, 146, 146, 148, 150, 154, 157, 157, 157, "…", 834, 834, 834, 835, 854, 884]}}, "density_of_states": {"bin_width_cm-1": 50, "percent_of_modes": [0, 5, 9, 11, 9, 10, 10, 3, 7, 5, 7, 1, 0, 0, 5, 7, 8, 2]}, "mean_frequency_cm-1": 395, "mean_frequency_by_element_cm-1": {"Mn": 185, "Zr": 226, "Ge": 296, "O": 477}, "debye_temperature_of_the_mean_frequency_K": 757, "widest_gap_cm-1": 123, "branch_groups": [{"branches": 90, "range_cm-1": [0, 587], "kinetic_energy_percent": {"O": 56, "Ge": 24, "Mn": 13}}, {"branches": 24, "range_cm-1": [710, 884], "kinetic_energy_percent": {"O": 89, "Ge": 11}}], "zero_point_energy_meV_per_atom": 73.4, "vibrational_free_energy_meV_per_atom": {"50 K": 73, "100 K": 72, "200 K": 64, "298 K": 49, "600 K": -33, "1000 K": -195}, "vibrational_entropy_J_per_K_mol_atoms": {"50 K": 1.0, "100 K": 4.2, "200 K": 11.6, "298 K": 18.2, "600 K": 32.7, "1000 K": 44.7}, "isochoric_heat_capacity_J_per_K_mol_atoms": {"50 K": 2.4, "100 K": 7.4, "200 K": 14.3, "298 K": 18.2, "600 K": 22.7, "1000 K": 24.1}, "isochoric_specific_heat_at_298_K_J_per_g_K": 0.506, "mean_on_site_force_constant_N_per_m": {"Mn": 144, "Zr": 331, "Ge": 559, "O": 266}, "rms_displacement_along_one_axis_at_298_K_Å": {"Mn": 0.091, "Zr": 0.059, "Ge": 0.064, "O": 0.081}, "rms_displacement_along_one_axis_at_0_K_Å": {"Mn": 0.046, "Zr": 0.032, "Ge": 0.035, "O": 0.055}, "rms_displacement_by_axis_at_298_K_Å": {"Mn": {"c": 0.085, "perpendicular to c": 0.094}, "Zr": {"c": 0.061, "perpendicular to c": 0.058}, "Ge": {"c": 0.063, "perpendicular to c": 0.065}, "O": {"c": 0.081, "perpendicular to c": 0.081}}}, "ground_state": {"method": "r²SCAN+U", "program": "dft", "energy_above_hull_meV_per_atom": 0, "magnetic_order": "antiferromagnetic"}, "notes_on_the_results": {"notes": ["The zone's boundary is listed only where a wave doubles the cell. The softest mode there has 47% of its kinetic energy on Ge, 26% on O, 15% on Mn and 13% on Zr. Ge moves furthest.", "The forces are those of its calculated antiferromagnetic order at 0 K."]}, "run_times": {"this_property": ["r²SCAN+U single point, 76 runs (spin-polarised): from 36 s (38 atoms, 64 k-points) to 4.8 min (76 atoms, 32 k-points) on 16 vCPUs, summing to 2.3 h.", "PBEsol+U single point (38 atoms, 24 k-points, spin-polarised): 33 s on 4 vCPUs (AMD EPYC).", "PBEsol+U single point (38 atoms, 80 k-points, spin-polarised): 24 s on 16 vCPUs (AMD EPYC).", "PBEsol+U relaxation (38 atoms, 24 k-points, spin-polarised, 5 steps): 20 s on 16 vCPUs (AMD EPYC).", "PBEsol+U single point with band energies, 2 runs (38 atoms, 80 k-points, spin-polarised): 32 s (bands at 25 k-points) and 42 s (bands at 50 k-points) on 16 vCPUs (AMD EPYC).", "PBEsol+U DFPT permittivity and Born charges with their ground state (38 atoms, 32 k-points, further k-points of its own for the field's response, spin-polarised): 3.4 min on 16 vCPUs (AMD EPYC).", "phonopy, phonon spectrum and thermal properties from given force constants (38 atoms): 6 s on 4 vCPUs (AMD EPYC).", "phonopy, phonon density of states from given force constants (38 atoms): 4 s on 4 vCPUs (AMD EPYC).", "phonopy, phonon dispersion from given force constants (38 atoms): 3 s on 4 vCPUs (AMD EPYC).", "Together these used 38 vCPU-hours."]}}